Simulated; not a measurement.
{"formula": "NbFeSb", "space_group": "F-43m", "property": "point defect", "of": {"defect": "interstitial H"}, "method": {"name": "DD-RSH-CAM supercell at one k-point, with the atoms held where r²SCAN left them after a search in PBEsol, and corrected for its size", "program": "VASP 6.6.1, with our DFT code for the band gap and the permittivities, and pydefect 0.10.1 for the correction", "known_error": "Hydrogen's levels were 0.13 eV from measured ones on average in eight semiconductors."}, "notes": ["Charges from +1 to −1 were calculated, in a supercell of 48 atoms whose images lie 10.3 Å apart. There, at one mean-value k-point, away from Γ, VASP relaxed eleven defect structures with PBEsol, and then, with r²SCAN, the best at each charge that the defect held. A relaxation stops, often at its first step in the second functional, once it is predicted to gain under 4 meV more in the first or 8 meV in the second, and that gain is counted. One that runs out of steps may have up to 50 meV left. The size correction (after Kumagai and Oba) uses a static permittivity of 41.", "VASP then ran DD-RSH-CAM on three of the defect's structures and on the perfect cell, with the atoms held. Those are the states that were stable in r²SCAN or might become so, and the hybrid hasn't tested any other charge. The valence-band top is the perfect cell's highest level, moved by r²SCAN's step from its k-point to the true top, and the gap of 1.1 eV is DD-RSH-CAM's by our DFT code. These values leave out spin–orbit coupling, which hardly changes the ground state's gap. DD-RSH-CAM's share of exact exchange falls from 100% at short range to 4% at long range, which is the inverse of the crystal's electronic permittivity, and is half way between at 0.3 Å. Where a band edge is made of d levels whose shell isn't full, DD-RSH-CAM's gap can be far too wide: by 1 to 3 eV in the monoxides from MnO to NiO (Liu et al., 2020, J. Phys.: Condens. Matter 32, 015502). In our tests it is 0.7 eV too wide in TiO₂, whose shell is empty, and in LiCoO₂, whose cobalt has no moment, it is 6.5 eV where HSE06 gives 4.2.", "This method can miss carriers that trap themselves on low-spin Co in its oxides, so it may miss one on Fe here, and a shallow level may in truth be deep.", "Only its likeliest places were calculated, so a lower one may have been missed. Only the nearest neighbours are listed, so longer bonds may be left out."], "caution": "Some of these results are doubtful; see the notes after them.", "values": {"host_band_gap_eV": 1.14, "stable_charges": null, "transition_levels": [{"charges": "+1/0", "above_valence_band_eV": null, "below_conduction_band_eV": null}]}, "structure": {"cell": {"a": 5.925}, "sites": [["Nb", "4a", 0, 0, 0], ["Fe", "4c", 0.25, 0.25, 0.25], ["Sb", "4b", 0.5, 0.5, 0.5]], "relaxed_in": "r²SCAN", "starting_structure": "a calculated one from the Materials Project"}, "ground_state": {"method": "r²SCAN", "program": "our DFT code", "energy_above_hull_meV_per_atom": 0, "magnetic_order": "none"}, "notes_on_the_results": {"notes": ["In a hybrid, at least one of this crystal's defects came out stable throughout the gap with its spin spread over many atoms. So the host's own atoms probably take moments in any cell that has spin, which then lies far too low beside those that were run without it. No charge or level here is settled.", "As the Fermi level rises through the gap, the defect's charge seems to go from +1 to 0. (+1/0) came out shallow: no deeper state of its electron was found, and a hydrogen-like model with a calculated band mass of 0.33 free-electron masses binds it by under 0.01 eV. No negative state was found to be stable in the gap (though the crossing (+1/−1) lies only 0.13 eV inside the conduction band).", "Counting from the valence-band top, the study from r²SCAN's energies, in HSE06's gap of 1.3 eV, has (+1/0) shallow, under 0.01 eV from the conduction-band bottom by a hydrogen-like model.", "At a charge of +1, it has 1 Fe at 1.54 Å.", "In DD-RSH-CAM some of the charge is in a band at a charge of 0, so that state is left out.", "These further numbers aren't settled. A state at a charge of 0 isn't counted, since some of the charge is in a band. If it is counted, then by DD-RSH-CAM's own states, at +1, 0 and −1, (+1/0) lies 22.44 eV inside the valence band, and the charge is 0 throughout the gap. A level so far inside a band says little of the defect, since one of its two states is then far from the lowest at its charge. The energy of so spread an electron depends on the cell. At its one k-point, the perfect crystal's lowest empty level lies 0.40 eV above the conduction-band bottom, and the electron gains up to 0.10 eV by exchange with itself.", "The remaining notes are on the crystal's structure and ground state.", "Without spin–orbit coupling, a narrow gap in r²SCAN of a compound of Sb, Te, Hg or Tl can be too wide as well as too narrow."]}, "run_times": {"this_property": ["Our DFT code, r²SCAN DFPT permittivity and Born charges with their ground state (3 atoms, 432 k-points, further k-points of its own for the field's response): 9 s on 4 vCPUs (AMD EPYC).", "Our DFT code, RPA@r²SCAN dielectric matrix at one q-point with its ground state (3 atoms, 2×2×2 k-mesh, 467 empty bands, 150 eV screening cutoff): 3 s on 4 vCPUs (AMD EPYC).", "Our DFT code, DD-RSH-CAM single point (3 atoms, 7×7×7 k-mesh): 17 s on 16 vCPUs (AMD EPYC).", "Our DFT code, DD-RSH-CAM's screened stand-in single point with band energies (3 atoms, 7×7×7 k-mesh, bands at 4 k-points): 39 s on 16 vCPUs (AMD EPYC).", "Our DFT code, r²SCAN single point (3 atoms, 6×6×6 k-mesh): 4 s on 4 vCPUs (AMD EPYC).", "Our DFT code, HSE06 single point with band energies (3 atoms, 7×7×7 k-mesh, bands at 4 k-points): 35 s on 16 vCPUs (AMD EPYC).", "Our DFT code, r²SCAN single point with band energies (3 atoms, 7×7×7 k-mesh, bands at 4 k-points): 4 s on 4 vCPUs (AMD EPYC).", "Our DFT code, r²SCAN DFPT Γ-point phonons, permittivity and Born charges with their ground state (3 atoms, 432 k-points, further k-points of its own for the field's response): 15 s on 4 vCPUs (AMD EPYC).", "pydefect, finite-size charge corrections, 13 runs: 2 to 3 s each on 4 vCPUs, summing to 29 s.", "Its runs, timed or not, include those on the perfect crystal, and the semilocal search for the defect's structures."]}}